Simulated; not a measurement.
{"material": "amorphous Hf₇₂Mg₂₁Si₇ oxide", "family": "amorphous high-κ oxides", "design": {"base": "Hf", "second": "Si", "second_percent": 7, "third": "Mg", "third_percent": 21, "fourth": null, "fourth_percent": 0, "nitrogen": 0}, "nominal_atomic_percent": {"Hf": 25.81, "Mg": 7.53, "O": 64.16, "Si": 2.51}, "method": "The learned potential PET-MAD-S 1.6 cooled 6 melts of about 100 atoms (starting temperature 4300 to 4500 K) at 95 to 98 K/ps, with its pressure corrected to DFT's, to 45% of their starting temperature, and then to 300 K in a few ps. r²SCAN+rVV10 then relaxed each glass's atoms and volume at 0 K. Springs kept the hot anions from pairing. So fast a quench leaves more disorder than a real glass has, and the composition may really crystallise or unmix. VASP then calculated the cells in r²SCAN+rVV10 at one k-point, without spin. A cell counts as relaxed if no force is over 0.15 eV/Å. A learned potential proposes how the ions follow a strain or a field, and directions in which it slides are pinned. That can leave one cell's modulus a fifth too high. The moduli are Voigt's averages, an upper bound. Neighbours are counted within 1.32 times the cation's usual distance to its three nearest anions, and their means are over the cations. The mean bond length averages each kind of bond's median. The formation energy is from the elements' crystals and molecules, whose runs had their own cutoff and k-meshes, with no correction. The electrons' responses are plain r²SCAN's. The spectrum is of independent electrons on a finer mesh, with the empty bands raised by HSE06's shift. Tauc's line is fitted where α is 30,000 to 200,000 per cm, and no gap is given where it ends well below the cells' lowest transitions. The index is at 633 nm, from ε∞ in a finite field, with that spectrum's dispersion.", "check_against_measurements": {"summary": "Against measurements on dense films and bulk glasses of oxides and oxynitrides, this method's mean error, and its root-mean-square error in a change, were: density 1% low and 5% (45 cases); Young's modulus 18% low and 21% (29 cases); index 1% high and 3% (34 cases); dielectric constant κ 3% low and 37% (76 cases); Tauc gap 13% low and 23% (31 cases, and 1 with no value). Over amorphous materials of all sorts, they were 1% high and 2% for 50 bond lengths, and 1% high and 13% for 53 coordination numbers. No formation energy or thermal conductivity was compared.", "properties": {"density": {"bar": "met", "least_change_taken_as_resolved": "12%"}, "Young's modulus": {"bar": "missed, with an error in a change of 21% (23% among films), against a bar of 11% and 64% for predicting no change", "least_change_taken_as_resolved": "26%"}, "refractive index": {"bar": "missed, with an error in a change of 4.1% among films, against a bar of 3.5% and 19% for predicting no change", "least_change_taken_as_resolved": "7%"}, "dielectric constant κ": {"bar": "missed, with an error in a change of 37% (45% among films), against a bar of 15% and 90% for predicting no change", "least_change_taken_as_resolved": "57%"}, "Tauc gap": {"bar": "missed, with an error in a change of 23%, against a bar of 9% and 39% for predicting no change", "least_change_taken_as_resolved": "26%"}, "mean bond length": {"bar": "missed, with an error in a change of 2.7% among films, against a bar of 2% and 22% for predicting no change", "least_change_taken_as_resolved": "4%"}, "mean coordination number": {"bar": "missed, with an error in a change of 13% (15% among films), against a bar of 10% and 69% for predicting no change", "least_change_taken_as_resolved": "17%"}}}, "density_g_per_cm3": {"mean": 8.065, "standard_error": 0.039, "cells": 6}, "youngs_modulus_gpa": {"mean": 135.94, "standard_error": 7.128, "cells": 6}, "refractive_index": {"mean": 1.992, "standard_error": 0.007, "cells": 4}, "static_dielectric_constant": {"mean": 17.475, "standard_error": 0.693, "cells": 4}, "tauc_gap_ev": {"mean": 5.656, "standard_error": 0.041, "cells": 4}, "mean_coordination": {"mean": 5.958, "standard_error": 0.046, "cells": 6}, "mean_bond_length_angstrom": {"mean": 2.07, "standard_error": 0.003, "cells": 6}, "formation_energy_ev_per_atom": {"mean": -3.543, "standard_error": 0.004, "cells": 6}, "reuss_lower_bound_on_youngs_modulus_gpa": 114.194, "neighbours": {"Hf": {"O": {"number": 6.335, "median_distance_angstrom": 2.103}}, "Mg": {"O": {"number": 5.311, "median_distance_angstrom": 2.046}}, "O": {"Hf": {"number": 2.551, "median_distance_angstrom": 2.103}, "Mg": {"number": 0.621, "median_distance_angstrom": 2.046}, "Si": {"number": 0.156, "median_distance_angstrom": 1.627}}, "Si": {"O": {"number": 4.0, "median_distance_angstrom": 1.627}}}, "spectrum": {"note": "Near and below the gap it includes the defect states that so fast a quench leaves.", "photon_energy_ev": [4.7, 5.2, 5.7, 6.2, 6.7, 7.2, 7.7, 8.2, 8.7], "epsilon_2": [0.0, 0.001, 0.031, 0.387, 1.29, 2.668, 3.927, 4.653, 4.921]}, "notes_on_the_results": {"remarks": ["HSE06's highest filled and lowest empty levels at Γ, which may be a defect's, lie 5.81, 5.35, 5.26, 5.31 eV apart in the cells. It puts the six levels on each side of the gap 1.12 eV further apart, on average, than r²SCAN does.", "Tauc's line is fitted to the cells' mean r²SCAN spectrum of independent electrons, raised by that much, where α is 30,000 to 200,000 cm⁻¹. α first reaches 10,000 cm⁻¹ at 5.85 eV and 100,000 cm⁻¹ at 6.45 eV.", "The cells' own indices are 2.011, 1.991, 1.980, 1.985, and those cells' mean density is 8.061 g/cm³."]}, "run_times": ["melt and quench on the learned potential PET-MAD-S 1.6 (with VASP's single points, to correct its pressure), 6 runs (98 to 101 atoms): 5,892 to 6,505 s each on 4 vCPUs (AMD EPYC).", "r²SCAN+rVV10 relaxation in VASP, 6 runs (98 to 101 atoms): 331 to 961 s each on 16 vCPUs (AMD EPYC).", "r²SCAN response to a field in VASP, 4 runs (98 to 101 atoms): 1,360 to 1,812 s each on 16 vCPUs (AMD EPYC).", "r²SCAN+rVV10 force constants in VASP, 4 runs (98 to 101 atoms): 451 to 840 s each on 16 vCPUs (AMD EPYC, Intel Xeon).", "r²SCAN+rVV10 elastic constants in VASP, 6 runs (98 to 101 atoms): 1,004 to 1,441 s each on 16 vCPUs (AMD EPYC).", "HSE06 levels in VASP, 4 runs (98 to 101 atoms): 209 to 317 s each on 16 vCPUs (AMD EPYC, Intel Xeon).", "r²SCAN optical spectrum in VASP, 4 runs (98 to 101 atoms): 598 to 924 s each on 16 vCPUs (AMD EPYC, Intel Xeon)."]}